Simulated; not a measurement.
{"formula": "VNi5Ga4", "space_group": "P4/mmm", "property": "orbital make-up of the electronic states", "method": {"name": "r²SCAN, with Löwdin's projections of the states", "program": "our DFT code", "known_error": "In our tests on 61 crystals, our DFT code and VASP agreed within 0.05 eV on a centre and 1 point on a share nine times in ten, but another choice of orbitals often changes a share by 10 to 60% of itself, and typically moves a centre by 0.1 eV, or by 0.3 for an early metal's d and 0.7 for a metal's p."}, "notes": ["Our DFT code projects the states on free atoms' orbitals, made orthogonal by Löwdin's method, and our own script averages over energy, so counts and shares are approximate.", "A shell's centre is the mean energy of the middle 80% of its filled states, over all its element's atoms, and its marks are the means around their 10% and 90% points. Its count includes its share of the bonds, so a formally empty shell has one too.", "Energies are from the Fermi level, and states are counted down to −12 eV, or −17 for V 3d, Ga 4s and Ga 4p. A shell may have gaps between its marks, so its centre is a mean and needn't be a level. Weight in a distant band can pull a mark far out, and the centre too.", "Densities of states are of both spins, and are converged to about 5%, except beside narrow peaks and in dips. Those at the Fermi level are averaged over about 0.1 eV, so beside a steep edge they take in its tail.", "The rest of the states lies in shells that aren't named, such as most elements' outer s, or in no orbital, as between the atoms. Most metals' empty p shells aren't projected on, so their neighbours' counts and shares take in part of that weight.", "The remaining notes are on the crystal's structure and ground state.", "r²SCAN can give a metal moments that are too large, or that the real one lacks, and can choose the wrong order."], "values": {"filled_shells": {"V 3d": {"electrons_per_atom": 3.9, "centre_eV": -2.1, "lower_mark_eV": -4.2, "upper_mark_eV": -0.3}, "Ni 3d": {"electrons_per_atom": 8.9, "centre_eV": -2.31, "lower_mark_eV": -3.9, "upper_mark_eV": -1.0}, "Ga 4s": {"electrons_per_atom": 1.1, "centre_eV": -7.9, "lower_mark_eV": -11.1, "upper_mark_eV": -4.1}, "Ga 4p": {"electrons_per_atom": 2.4, "centre_eV": -4.78, "lower_mark_eV": -9.3, "upper_mark_eV": -1.4}}, "states_at_the_fermi_level_per_eV_per_atom": 0.51, "mean_states_per_eV_per_atom_in_ranges_from_the_fermi_level": {"−1.5 to 0 eV": 0.68, "−0.3 to 0 eV": 0.57, "0 to 0.3 eV": 0.51, "0 to 1.5 eV": 0.48}, "shares_at_the_fermi_level_percent": {"Ni 3d": 53, "V 3d": 21, "Ga 4p": 17, "Ga 4s": 3, "the rest": 6}, "states_at_the_fermi_level_per_eV_per_atom_of_its_element": {"V 3d": 1.08, "Ni 3d": 0.55, "Ga 4s": 0.039, "Ga 4p": 0.22}}, "structure": {"cell": {"a": 2.806, "c": 15.2}, "sites": [["V", "1a", 0, 0, 0], ["Ni", "1d", 0.5, 0.5, 0.5], ["Ni", "2h", 0.5, 0.5, 0.1052], ["Ni", "2h", 0.5, 0.5, 0.3023], ["Ga", "2g", 0, 0, 0.2021], ["Ga", "2g", 0, 0, 0.4011]], "relaxed_in": "r²SCAN", "starting_structure": "a calculated one from the Alexandria database"}, "ground_state": {"method": "r²SCAN", "program": "our DFT code", "energy_above_hull_meV_per_atom": 53, "magnetic_order": "ferromagnetic"}, "notes_on_the_results": {"notes": ["Within 1.5 eV of the Fermi level the density of states, per eV and atom and averaged over about 0.1 eV, is highest (1.41) at the lower end of that range. Within 1.5 eV of the Fermi level it is lowest (0.36) at the upper end of that range."]}, "run_times": {"this_property": ["Our DFT code, r²SCAN single point with density of states (10 atoms, 507 k-points, 2,645-point k-mesh for the density of states, spin-polarised): 45 s on 16 vCPUs (AMD EPYC)."]}}